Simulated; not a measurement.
{"formula": "Ca6Te5Se", "space_group": "C2/m", "property": "refractive index and optical absorption", "method": {"name": "r²SCAN+rVV10 by independent particles, moved to HSE06's gap, without excitons, local fields, phonons or spin–orbit coupling", "program": "dft", "known_error": "In our tests on 54 crystals with direct gaps over 1.2 eV, it missed the refractive index measured below the gap by 3% on average, while Abbe numbers were about a quarter too high, and absorption near the edge was often only half the measured."}, "notes": ["If p, d or f levels of Te form a band edge, spin–orbit coupling mixes them, which can brighten a weak or forbidden transition, though not one that parity forbids, and can shrink the spread between polarisations.", "The onsets share the error of HSE06's gap. In our tests on 150 semiconductors to which it gave 1 to 4 eV, HSE06 missed the measured gap by 0.3 eV on average, and was up to about 1 eV too narrow in ionic ones.", "Coordinates of k are in the reciprocal axes of the conventional cell.", "The remaining notes are on the crystal's structure and ground state.", "The gap in r²SCAN+rVV10 is typically 20 to 30% too narrow, by our tests.", "With spin–orbit coupling a gap in r²SCAN+rVV10 is usually too narrow, so it needn't be nearer the real one than the gap without."], "caution": "Some of these results are doubtful; see the notes after them.", "structure": {"cell": {"a": 7.69, "b": 13.314, "c": 7.684, "beta": 109.51}, "sites": [["Ca", "4i", 0.2599, 0, 0.7449], ["Ca", "8j", 0.2421, 0.3391, 0.7439], ["Te", "2a", 0, 0, 0], ["Te", "4g", 0, 0.3307, 0], ["Te", "4h", 0, 0.1664, 0.5], ["Se", "2d", 0, 0.5, 0.5]], "relaxed_in": "r²SCAN+rVV10", "starting_structure": "a calculated one from the Alexandria database"}, "values": {"refractive_index_at_long_wavelengths": 2.41, "electronic_permittivity": 5.79, "refractive_index_at_589_nm": 2.57, "birefringence_at_long_wavelengths": 0.001, "birefringence_at_589_nm": 0.001, "abbe_number": null, "onset_of_direct_absorption_at_1_per_μm_eV": 3.33, "onset_above_band_gap_eV": 1.0, "onset_of_direct_absorption_at_10_per_μm_eV": 3.51, "direct_absorption_at_589_nm_per_μm": 0, "efficiency_of_an_ideal_solar_cell_0.5_μm_thick_by_direct_absorption_percent": 1.7}, "ground_state": {"method": "r²SCAN+rVV10", "program": "dft", "energy_above_hull_meV_per_atom": 13, "magnetic_order": "none"}, "notes_on_the_results": {"notes": ["Every transition is moved up by 0.43 eV, which makes the least direct gap 3.02 eV, as in HSE06. The band gap in HSE06 is 2.33 eV, and without phonons nothing is absorbed between the two.", "The transition across r²SCAN+rVV10's least direct gap, at the zone-boundary point k = (0, 1, 0), is forbidden or nearly so: its Kane energy 2|p|²/m is under 0.01 eV. The first transition at that point whose mean Kane energy is 1 eV or more lies 0.37 eV higher.", "Direct absorption that is under 1 per μm, but can still matter in a thick piece, begins at the least direct gap of 3.02 eV.", "Some polarisation reaches 1 per μm at 3.25 eV, and at 3.37 eV all of them do, a spread of 0.13 eV. The first polarisation lies at 35° from c and the last at 28° from a, 78° apart.", "Up to 10 eV, the mean ε₂, smoothed by 0.1 eV, has a peak of 9.8 at 5.9 eV.", "The mean index rises by 0.1473 from 656 to 486 nm, for an Abbe number of 10.7, which doesn't count, since with phonons the crystal would absorb some of that light across its indirect gap.", "Sunlight (AM1.5G) offers 8.5 mA/cm² above the band gap of 2.33 eV, of which a film 500 nm thick on a mirror, with no reflection at its front, absorbs 0.9 by direct transitions. With only the radiative loss of a perfect absorber with that gap, a film's efficiency would be 1.7%. With so indirect a gap a real film also absorbs with a phonon's help, as silicon does, and could be far more efficient.", "Spin–orbit coupling, which is left out, narrows the least direct gap by 0.16 eV, and may move the onsets by as much."]}, "run_times": {"this_property": ["HSE06 single point with band energies, 2 runs (12 atoms, 3×3×3 k-mesh): 18 s (bands at 3 k-points) and 18 s (bands at 1 k-point) on 16 vCPUs (AMD EPYC).", "r²SCAN+rVV10 single point with independent-particle optics (12 atoms, 60 k-points, 173 bands, k·p interpolation between the k-points): 2.5 min on 4 vCPUs (AMD EPYC).", "r²SCAN+rVV10 single point with independent-particle optics (12 atoms, 60 k-points, 1 k-point for the optics, 58 empty bands): 48 s on 4 vCPUs (AMD EPYC).", "Together these used 23 vCPU-minutes."]}}